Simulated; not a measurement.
{"formula": "MgZnNiTi3O9", "space_group": "P3", "property": "electronic permittivity and Born charges", "method": {"name": "HSE06 perturbation theory, with the ions held, on the structure from r²SCAN+U (U = 2.4 eV on Ni and 1.4 eV on Ti), in its magnetic order", "program": "dft", "known_error": "In our tests of HSE06 on 15 magnetic insulators, beside four in which it gave no value or didn't finish, the electronic permittivity was typically 6% from the measured one, and no crystal's mean error was much over 10%, except in two compounds of Eu, whose values were 20 and 51% too high."}, "notes": ["The indices and the reflectance, at normal incidence, hold well below the gap and above the vibrations, and the polarisability is by Clausius and Mossotti's relation. A single permittivity is a mean over directions, and the single index and the reflectance follow from the mean electronic permittivity. The principal indices are listed lowest first, and the birefringence is their spread.", "Tensors have x along a and y in the plane of a and b, and a Born tensor is that of the atom at its site's listed position, with a row for each direction of the field. An element's sites are numbered in the structure's order.", "The structure's stability wasn't tested in HSE06.", "The remaining notes are on the crystal's structure and ground state.", "In our tests on oxides of divalent Mn or Ni, the gap in r²SCAN with a U was mostly too narrow, by up to 1.8 eV.", "r²SCAN+U can choose the wrong magnetic order, or give one to a crystal that really has none."], "caution": "The crystal's structure or ground state is in some doubt; see the notes after the results.", "structure": {"cell": {"a": 5.058, "c": 13.861}, "sites": [["Mg", "1a", 0, 0, 0], ["Mg", "1b", "1/3", "2/3", 0.3322], ["Zn", "1a", 0, 0, 0.7125], ["Zn", "1c", "2/3", "1/3", 0.6578], ["Ni", "1b", "1/3", "2/3", 0.0379], ["Ni", "1c", "2/3", "1/3", 0.3705], ["Ti", "1a", 0, 0, 0.2089], ["Ti", "1a", 0, 0, 0.4971], ["Ti", "1b", "1/3", "2/3", 0.5406], ["Ti", "1b", "1/3", "2/3", 0.8325], ["Ti", "1c", "2/3", "1/3", 0.1638], ["Ti", "1c", "2/3", "1/3", 0.8743], ["O", "3d", 0.0175, 0.6473, 0.9338], ["O", "3d", 0.0201, 0.7049, 0.5988], ["O", "3d", 0.0357, 0.3522, 0.4397], ["O", "3d", 0.3141, 0.0166, 0.1071], ["O", "3d", 0.3518, 0.3141, 0.2665], ["O", "3d", 0.3705, 0.0176, 0.7746]], "relaxed_in": "r²SCAN+U (U = 2.4 eV on Ni and 1.4 eV on Ti)", "starting_structure": "a calculated one from the Materials Project"}, "values": {"electronic_permittivity": 4.69, "refractive_index": 2.17, "principal_refractive_indices": [2.037, 2.228, 2.228], "birefringence": 0.192, "reflectance_below_the_gap": 0.136, "electronic_polarisability_Å3_per_formula_unit": 20.2, "electronic_permittivity_tensor": [[4.97, 0, 0], [0, 4.97, 0], [0, 0, 4.15]], "born_charges_e": [{"site": "Mg1", "mean": 2.4, "tensor": [[2.31, -0.05, 0], [0.05, 2.31, 0], [0, 0, 2.58]]}, {"site": "Mg2", "mean": 2.4, "tensor": [[2.31, -0.04, 0], [0.04, 2.31, 0], [0, 0, 2.59]]}, {"site": "Zn1", "mean": 2.62, "tensor": [[2.53, -0.03, 0], [0.03, 2.53, 0], [0, 0, 2.8]]}, {"site": "Zn2", "mean": 2.61, "tensor": [[2.52, -0.01, 0], [0.01, 2.52, 0], [0, 0, 2.78]]}, {"site": "Ni1", "mean": 2.32, "tensor": [[2.15, -0.07, 0], [0.07, 2.15, 0], [0, 0, 2.67]]}, {"site": "Ni2", "mean": 2.33, "tensor": [[2.16, -0.07, 0], [0.07, 2.16, 0], [0, 0, 2.67]]}, {"site": "Ti1", "mean": 4.99, "tensor": [[5.73, 0.27, 0], [-0.27, 5.73, 0], [0, 0, 3.53]]}, {"site": "Ti2", "mean": 4.9, "tensor": [[5.63, -0.13, 0], [0.13, 5.63, 0], [0, 0, 3.45]]}, {"site": "Ti3", "mean": 4.99, "tensor": [[5.76, -0.06, 0], [0.06, 5.76, 0], [0, 0, 3.45]]}, {"site": "Ti4", "mean": 4.89, "tensor": [[5.61, -0.14, 0], [0.14, 5.61, 0], [0, 0, 3.43]]}, {"site": "Ti5", "mean": 4.85, "tensor": [[5.53, -0.27, 0], [0.27, 5.53, 0], [0, 0, 3.49]]}, {"site": "Ti6", "mean": 5.0, "tensor": [[5.72, 0.27, 0], [-0.27, 5.72, 0], [0, 0, 3.58]]}, {"site": "O1", "mean": -2.44, "tensor": [[-2.87, -0.98, -0.17], [-0.91, -2.35, -0.57], [-0.14, -0.62, -2.11]]}, {"site": "O2", "mean": -2.52, "tensor": [[-3.41, 0.54, 0.65], [0.49, -2.07, 0.36], [0.59, 0.34, -2.07]]}, {"site": "O3", "mean": -2.44, "tensor": [[-1.93, 0.4, -0.72], [0.25, -3.37, 0.21], [-0.66, 0.22, -2.0]]}, {"site": "O4", "mean": -2.42, "tensor": [[-2.7, -0.72, 0.15], [-0.86, -2.57, -0.71], [0.15, -0.67, -2.0]]}, {"site": "O5", "mean": -2.43, "tensor": [[-2.86, -0.98, -0.17], [-0.92, -2.36, -0.57], [-0.15, -0.62, -2.09]]}, {"site": "O6", "mean": -2.52, "tensor": [[-1.94, 0.34, -0.62], [0.31, -3.55, 0.35], [-0.59, 0.27, -2.07]]}]}, "ground_state": {"method": "r²SCAN+U", "program": "dft", "energy_above_hull_meV_per_atom": 12, "magnetic_order": "ferrimagnetic", "kind_of_order_is_decided_in_this_method": false}, "notes_on_the_results": {"notes": ["The remaining notes are on the crystal's structure and ground state.", "The magnetic order is undecided, since the lowest states are too close to rank with confidence. Its opposed Ni moments are equal, as in an antiferromagnet, and it counts as ferrimagnetic only because no symmetry relates their sites."]}, "run_times": {"this_property": ["HSE06 single point (30 atoms, 9 k-points, spin-polarised): 41 s on 16 vCPUs (AMD EPYC).", "HSE06 DFPT permittivity and Born charges with their ground state (30 atoms, 9 k-points, further k-points of its own for the field's response, spin-polarised): 7.1 min on 16 vCPUs (AMD EPYC).", "Together these used 2.1 vCPU-hours."]}}